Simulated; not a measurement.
{"material": "ZrO2 with Sc on 3.12% of the cation sites and H on 1.56% of the anion sites, stress-free", "series": ["ZrO2 with 1 Sc on cation sites and 1 X on anion sites, in a cell of 32 formula units, stress-free: the element X changes", "Fluorite oxides with 1 Sc on cation sites and 1 H on anion sites, in a cell of 32 formula units, stress-free: the host changes", "ZrO2 with 1 X on cation sites and 1 H on anion sites, in a cell of 32 formula units, stress-free: the element X changes", "ZrO2 with n Sc on cation sites and n H on anion sites, in a cell of 32 formula units, stress-free: the number n changes"], "method": "Plane-wave PAW DFT in our DFT code, with static nuclei, in a neutral periodic cell of 32 formula units, Zr31ScO63H. Structures were searched with the learned potential PET-MAD, which also proposed the steps, and relaxed on r²SCAN+rVV10's forces at the k-point (¼, ¼, ¼). Values in r²SCAN, PBEsol and LDA are each relaxed again in that functional, on its own lattice, and HSE06's are single points on the r²SCAN+rVV10 structures. Energies, gaps and charges are taken on four k-points that include Γ, after a search for lower electronic states, which also tries spin in the main method, and in the others if the gap is narrow. A gap is between the last filled and the first empty level there, a defect's included. The smooth cutoff is centred at 570 eV, or 510 eV in HSE06. The cell's edges are free and its angles held. The polar phase's long axis is a, its polar and spacer layers alternate along b, and its polar axis is c. Space groups are those of the pure oxides. The starting state was tested for a plateau by relaxing its atoms further, towards 0.001 eV/Å, and then its cell if they moved, and any fall of over 0.5 meV per formula unit was kept. The reversed states and any minimum on a route weren't tested so. The cations are in one fixed quasi-random arrangement. Coordinations are Hoppe's effective ones, with their weighted bond lengths. The dopants' and vacancies' sites aren't searched again in the reversed state, so it can differ in energy. Uniform reversal is a climbing elastic band on which the rows of anions along c are held in step, as is the ions' net shift along a and b. The atoms are otherwise free. A barrier is its top over the starting state. That top wasn't tested for a second unstable direction, so a lower way may lie beside it. The polarisation is half the charge that a reversal moves along c, by Berry phases. Those phases, and the images' and the reversed state's energies, are at (¼, ¼, ¼). The steepest slope is the field along c at which the band's own path would run downhill throughout. Nothing is relaxed in a field, so it only estimates the intrinsic coercive field. Real films switch by nuclei and moving walls, at lower fields. The free path holds no atoms, and its barrier depends on the cell's size. It was searched with PET-MAD, on which its way between the saddles rests. The other methods have only the saddle that is highest in the main one.", "known_errors": ["The checks against measurements give mean differences, for r²SCAN+rVV10 unless another method is named. Our marks were set beforehand. A value's is in brackets, and changes between compositions or stresses have to be within 50% of their size, with 80% going the right way.", "The polarisation by the tetragonal route, against spontaneous ones inferred from Y-doped HfO2 films: 12% off on 3 values (mark 20%). This met our marks.", "That polarisation, against √3 times the remanent one of (111) HfO2 films with Ce, Y or Zr: 2.1 times as large on 5 values (mark 20%); the changes are 46% off; 2 of 2 go the right way. This missed our marks. A remanent value counts only the part of a film that is polar and switches.", "The steepest slope of a uniform reversal's energy against its polarisation, on the route where it's least, against the coercive fields along c of (111) HfO2 films with Ce, Y or Zr: 7.7 times as large on 5 values (mark 50%). This missed our marks. Films switch by nuclei and moving walls.", "Barriers have no measured values. Other dopants weren't checked, nor the effects of vacancies or strain.", "VASP's r²SCAN+rVV10 differs by 4% on 22 barriers (of 74 meV per formula unit on average).", "In undoped crystals, on 24 barriers (of 106 meV per formula unit on average), the differences from the RPA are 5% for r²SCAN+rVV10, 7% for r²SCAN, 5% for PBEsol, 9% for LDA and 12% for HSE06.", "The free path is searched twice, the second time harder, and the lower sound one is kept. ", "Our DFT code warns that the Berry phases' mesh is coarse, but 2×2×4 k-points changed 15 polarisations by 0.3% at most.", "Another quasi-random arrangement of the dopants changed 48 uniform barriers by 11% on average, and 37 meV per formula unit at most."], "doubts": ["Some of these results are doubtful; see the notes after them."], "starting_state": {"r²SCAN+rVV10": {"a_b_c_A": [5.265, 5.059, 5.084], "volume_per_cation_site_A3": 33.85, "by_element": {"Sc": {"coordination": 6.9, "bond_A": 2.153, "bader_charge_e": 2.11}, "Zr": {"coordination": 6.8, "bond_A": 2.145, "bader_charge_e": 2.69}, "O": {"coordination": 3.4, "bond_A": 2.144, "bader_charge_e": -1.35}, "H": {"coordination": 3.0, "bond_A": 2.193, "bader_charge_e": -0.65}}, "mean_anion_shifts_from_fluorite_A": {"tetragonal_along_a": 0.355, "polar_along_c": 0.285, "antipolar_along_c": 0.28}}, "gap_eV": {"r²SCAN+rVV10": 4.36, "HSE06": 5.46}}, "uniform_reversal": {"by the tetragonal structure": {"motion": "The threefold oxygens go back through their fluorite sites, and the same layers end polar.", "barrier_meV_per_formula_unit": {"r²SCAN+rVV10": 41.4, "r²SCAN": 40.5, "PBEsol": 40.5, "LDA": 37.4, "HSE06": 40.6}, "polarisation_uC_per_cm2": {"r²SCAN+rVV10": 52.3, "r²SCAN": 50.5, "PBEsol": 53.1, "LDA": 55.0}, "steepest_slope_as_a_field_there_and_back_MV_per_cm": {"r²SCAN+rVV10": [10.7, 10.2], "r²SCAN": [10.4, 9.7], "PBEsol": [10.5, 10.0], "LDA": [10.7, 10.2]}, "reversed_state's_energy_meV_per_formula_unit": {"r²SCAN+rVV10": 3.1, "r²SCAN": 3.1, "PBEsol": 3.1, "LDA": 3.1}, "r²SCAN+rVV10": {"tetragonal_minimum": "yes", "anions'_mean_travel_against_the_cations_A": 0.571, "effective_charge_of_an_anion_over_that_travel_e": -1.94, "images": {"charge_switched_uC_per_cm2": [0.0, 7.2, 14.1, 21.2, 28.7, 39.0, 52.0, 65.2, 76.3, 83.3, 90.4, 97.4, 104.7], "energy_meV_per_formula_unit": [0.0, 6.7, 21.4, 35.4, 40.6, 34.0, 26.9, 34.2, 41.3, 37.0, 24.0, 9.7, 3.1], "largest_force_left_eV_per_A": 0.03}}, "top": {"r²SCAN+rVV10": {"a_b_c_A": [5.234, 5.085, 5.093], "volume_per_cation_site_A3": 33.89, "by_element": {"Sc": {"coordination": 6.5, "bond_A": 2.139, "bader_charge_e": 2.11}, "Zr": {"coordination": 6.4, "bond_A": 2.137, "bader_charge_e": 2.69}, "O": {"coordination": 3.2, "bond_A": 2.137, "bader_charge_e": -1.35}, "H": {"coordination": 2.7, "bond_A": 2.139, "bader_charge_e": -0.64}}, "mean_anion_shifts_from_fluorite_A": {"tetragonal_along_a": 0.302, "polar_along_c": -0.123, "antipolar_along_c": -0.092}}, "gap_eV": {"r²SCAN+rVV10": 4.54, "HSE06": 5.57}}}, "with the layers changing roles": {"motion": "The spacer layers turn polar as the polar ones turn into spacers. Halfway is the Pbcn structure, or the tetragonal one where the antipolar shift vanishes.", "barrier_meV_per_formula_unit": {"r²SCAN+rVV10": 114.1, "r²SCAN": 84.5, "PBEsol": 113.0, "HSE06": 65.2}, "HSE06_along_the_band": {"about": "The r²SCAN+rVV10 top is image 5, where the start is 0. HSE06 was run on each inner image whose r²SCAN+rVV10 energy over the start is positive and exceeds 80% of HSE06's at that top, and its highest counts as its top. Its own path wasn't relaxed.", "energy_by_image_meV_per_formula_unit": {"2": 35.3, "3": 60.3, "4": 62.5, "5": 50.9, "6": 56.4, "7": 52.7, "8": 65.2, "9": 62.7, "10": 40.8}}, "another_way": "In r²SCAN+rVV10 this band keeps an antipolar shift halfway, as the Pbcn structure does. A second band to the same state, begun by the tetragonal structure, has a barrier of 47.3 meV per formula unit. So this route's other values aren't for the lowest way to that state.", "polarisation_uC_per_cm2": {"r²SCAN+rVV10": 52.8, "r²SCAN": 50.9, "PBEsol": 53.6, "LDA": 55.7}, "steepest_slope_as_a_field_there_and_back_MV_per_cm": {"r²SCAN+rVV10": [17.6, 15.9], "r²SCAN": [14.6, 13.0], "PBEsol": [17.6, 15.1]}, "reversed_state's_energy_meV_per_formula_unit": {"r²SCAN+rVV10": 9.7, "r²SCAN": 9.6, "PBEsol": 9.2, "LDA": 10.1}, "no_field": "In LDA the band takes another way, or is too irregular for one.", "antipolar_shift_near_halfway_A": {"r²SCAN+rVV10": 0.35, "r²SCAN": 0.37, "PBEsol": 0.34, "LDA": 0.0}, "r²SCAN+rVV10": {"anions'_mean_travel_against_the_cations_A": 0.572, "effective_charge_of_an_anion_over_that_travel_e": -1.95, "images": {"charge_switched_uC_per_cm2": [0.0, 11.0, 23.6, 35.1, 46.5, 51.9, 55.2, 54.1, 60.8, 70.5, 81.9, 94.8, 105.7], "energy_meV_per_formula_unit": [0.0, 13.2, 52.2, 91.7, 111.9, 114.3, 114.1, 114.3, 111.2, 93.2, 57.5, 21.7, 9.7], "largest_force_left_eV_per_A": 0.04}}, "top": {"r²SCAN+rVV10": {"a_b_c_A": [5.643, 5.01, 5.194], "volume_per_cation_site_A3": 36.71, "by_element": {"Sc": {"coordination": 5.9, "bond_A": 2.099, "bader_charge_e": 2.12}, "Zr": {"coordination": 5.8, "bond_A": 2.094, "bader_charge_e": 2.7}, "O": {"coordination": 2.9, "bond_A": 2.093, "bader_charge_e": -1.35}, "H": {"coordination": 2.9, "bond_A": 2.192, "bader_charge_e": -0.67}}, "mean_anion_shifts_from_fluorite_A": {"tetragonal_along_a": 0.54, "polar_along_c": 0.005, "antipolar_along_c": 0.349}}, "gap_eV": {"r²SCAN+rVV10": 4.86, "HSE06": 5.94}}}, "across the cation planes": {"motion": "The threefold oxygens go on through a plane of cations, by the Pbcm structure. That moves charge the opposite way to the other two routes.", "barrier_meV_per_formula_unit": {"r²SCAN+rVV10": 126.1, "r²SCAN": 138.5, "PBEsol": 131.1, "LDA": 127.7, "HSE06": 159.1}, "polarisation_uC_per_cm2": {"r²SCAN+rVV10": 65.9, "r²SCAN": 67.2, "PBEsol": 65.7, "LDA": 65.6}, "steepest_slope_as_a_field_there_and_back_MV_per_cm": {"r²SCAN+rVV10": [13.4, 13.4], "r²SCAN": [14.2, 14.3], "PBEsol": [14.1, 14.1], "LDA": [14.1, 14.1]}, "reversed_state's_energy_meV_per_formula_unit": {"r²SCAN+rVV10": 0.0, "r²SCAN": 0.0, "PBEsol": 0.0, "LDA": 0.0}, "r²SCAN+rVV10": {"anions'_mean_travel_against_the_cations_A": 0.701, "effective_charge_of_an_anion_over_that_travel_e": -1.99, "images": {"charge_switched_uC_per_cm2": [0.0, 8.7, 19.7, 34.0, 49.8, 65.9, 82.1, 97.8, 112.1, 123.1, 131.8], "energy_meV_per_formula_unit": [0.0, 8.1, 33.5, 73.9, 111.2, 126.1, 111.2, 74.0, 33.7, 8.1, 0.0], "largest_force_left_eV_per_A": 0.04}}, "top": {"r²SCAN+rVV10": {"a_b_c_A": [5.294, 5.006, 4.986], "volume_per_cation_site_A3": 33.03, "by_element": {"Sc": {"coordination": 6.0, "bond_A": 2.103, "bader_charge_e": 2.09}, "Zr": {"coordination": 6.1, "bond_A": 2.125, "bader_charge_e": 2.67}, "O": {"coordination": 3.1, "bond_A": 2.11, "bader_charge_e": -1.34}, "H": {"coordination": 2.1, "bond_A": 2.114, "bader_charge_e": -0.65}}, "mean_anion_shifts_from_fluorite_A": {"tetragonal_along_a": 0.369, "polar_along_c": 0.623, "antipolar_along_c": 0.623}}, "gap_eV": {"r²SCAN+rVV10": 4.53, "HSE06": 5.55}}}}, "easiest_uniform_route": {"r²SCAN+rVV10": "by the tetragonal structure", "r²SCAN": "by the tetragonal structure", "PBEsol": "by the tetragonal structure", "HSE06": "by the tetragonal structure", "note": "r²SCAN+rVV10 counts the second band with the layers changing roles. The other methods have only the first bands."}, "lowest_free_path_found": {"search": "PET-MAD relaxed 14 paths, towards 3 reversed states. The one that was kept, by its r²SCAN+rVV10 top, began as the route by the tetragonal structure, taken as a moving front. It has 2 high summits in PET-MAD, of which r²SCAN+rVV10 refined 1. No path began from the second, lower band with the layers changing roles, which might have led to a lower one.", "barrier_meV_per_formula_unit": {"r²SCAN+rVV10": 40.8, "r²SCAN": 40.0, "PBEsol": 40.0, "LDA": 36.3, "HSE06": 39.8}, "note": "Its rows of oxygen are in step at its top, as at a saddle of uniform reversal, though a single atom can lead the motion there.", "r²SCAN+rVV10": {"barrier_eV_per_cell": 1.31, "rows_of_oxygen_at_the_top": {"under a fifth of the way": 0, "on their way": 8, "over four fifths of the way": 0}}, "top": {"r²SCAN+rVV10": {"a_b_c_A": [5.236, 5.085, 5.093], "volume_per_cation_site_A3": 33.9, "by_element": {"Sc": {"coordination": 6.5, "bond_A": 2.131, "bader_charge_e": 2.11}, "Zr": {"coordination": 6.4, "bond_A": 2.137, "bader_charge_e": 2.69}, "O": {"coordination": 3.2, "bond_A": 2.137, "bader_charge_e": -1.35}, "H": {"coordination": 2.4, "bond_A": 2.106, "bader_charge_e": -0.64}}, "mean_anion_shifts_from_fluorite_A": {"tetragonal_along_a": 0.304, "polar_along_c": -0.123, "antipolar_along_c": -0.094}}, "gap_eV": {"r²SCAN+rVV10": 4.55, "HSE06": 5.57}}}, "changes": {"from": "ZrO2, stress-free", "the barrier to uniform reversal by the tetragonal structure, in meV per formula unit": {"r²SCAN+rVV10": -0.8, "r²SCAN": -0.3, "PBEsol": -1.0, "LDA": -1.6, "HSE06": -0.5, "methods_agree_on_the_sign": "too close to tell"}, "the barrier to uniform reversal with the layers changing roles, in meV per formula unit": {"r²SCAN+rVV10": 5.0, "r²SCAN": 5.3, "PBEsol": 5.0, "HSE06": 5.7, "methods_agree_on_the_sign": "yes among these, but there is no value in LDA", "note": "The other case's record lists a doubt on this."}, "the barrier to uniform reversal across the cation planes, in meV per formula unit": {"r²SCAN+rVV10": -3.0, "r²SCAN": -3.9, "PBEsol": -3.7, "LDA": -3.0, "HSE06": -4.7, "methods_agree_on_the_sign": "yes"}, "the barrier on the lowest free path found, in meV per formula unit": {"r²SCAN+rVV10": -1.4, "r²SCAN": -0.8, "PBEsol": -1.6, "LDA": -2.0, "HSE06": -1.1, "methods_agree_on_the_sign": "too close to tell"}, "the polarisation that reverses by the tetragonal structure, in μC/cm²": {"r²SCAN+rVV10": -1.4, "r²SCAN": -1.2, "PBEsol": -1.4, "LDA": -1.4, "methods_agree_on_the_sign": "yes"}, "the polarisation that reverses across the cation planes, in μC/cm²": {"r²SCAN+rVV10": -0.6, "r²SCAN": -0.6, "PBEsol": -0.5, "LDA": -0.5, "methods_agree_on_the_sign": "yes"}}, "r²SCAN+rVV10_structure_at_the_top_by_the_tetragonal_structure": {"cell_A": [[10.468, 0.0, 0.0], [0.0, 10.17, 0.0], [0.0, 0.0, 10.186]], "fractional_positions": {"Sc": "0.9937 0.0089 0.0327", "Zr": "0.9938 0.0027 0.5264; 0.0047 0.2448 0.2759; 0.0089 0.2426 0.7798; 0.9929 0.5031 0.0277; 0.9952 0.4989 0.5233; 0.0072 0.7498 0.2737; 0.0102 0.7429 0.7720; 0.2540 0.0022 0.2746; 0.2572 0.0037 0.7789; 0.2419 0.2451 0.0274; 0.2426 0.2478 0.5274; 0.2543 0.5033 0.2773; 0.2579 0.5042 0.7794; 0.2415 0.7483 0.0278; 0.2446 0.7492 0.5266; 0.4941 0.0046 0.0280; 0.4922 0.0040 0.5263; 0.5036 0.2473 0.2766; 0.5070 0.2489 0.7770; 0.4921 0.5038 0.0287; 0.4926 0.5029 0.5267; 0.5052 0.7469 0.2783; 0.5105 0.7471 0.7769; 0.7562 0.0019 0.2733; 0.7536 0.0070 0.7717; 0.7444 0.2446 0.0262; 0.7441 0.2495 0.5237; 0.7551 0.5021 0.2774; 0.7590 0.5041 0.7765; 0.7419 0.7442 0.0313; 0.7464 0.7479 0.5259", "O": "0.1438 0.1200 0.1515; 0.1016 0.1184 0.3998; 0.1466 0.1160 0.6490; 0.1063 0.1141 0.8998; 0.0869 0.3628 0.1316; 0.1569 0.3655 0.3842; 0.0864 0.3591 0.6313; 0.1631 0.3595 0.8800; 0.1441 0.6172 0.1482; 0.1024 0.6194 0.3981; 0.1481 0.6187 0.6500; 0.1044 0.6139 0.8980; 0.0916 0.8634 0.1312; 0.1593 0.8640 0.3819; 0.0891 0.8611 0.6287; 0.1628 0.8562 0.8751; 0.3941 0.1331 0.1481; 0.3506 0.1326 0.3975; 0.3964 0.1353 0.6478; 0.3553 0.1345 0.8989; 0.3367 0.3888 0.1306; 0.4080 0.3879 0.3813; 0.3365 0.3908 0.6302; 0.4132 0.3911 0.8797; 0.3940 0.6335 0.1498; 0.3524 0.6325 0.3989; 0.3990 0.6349 0.6491; 0.3550 0.6349 0.8996; 0.3403 0.8890 0.1300; 0.4092 0.8872 0.3822; 0.3391 0.8902 0.6307; 0.4168 0.8907 0.8793; 0.6440 0.1153 0.1466; 0.6013 0.1175 0.3965; 0.6460 0.1201 0.6465; 0.6040 0.1171 0.8969; 0.5867 0.3594 0.1295; 0.6569 0.3633 0.3813; 0.5877 0.3640 0.6313; 0.6645 0.3608 0.8792; 0.6426 0.6153 0.1513; 0.6026 0.6187 0.4007; 0.6492 0.6207 0.6503; 0.6056 0.6172 0.9009; 0.5893 0.8608 0.1311; 0.6607 0.8621 0.3812; 0.5918 0.8667 0.6328; 0.6734 0.8612 0.8805; 0.8919 0.1364 0.1507; 0.8515 0.1290 0.3997; 0.8960 0.1316 0.6487; 0.8551 0.1262 0.8990; 0.8357 0.3913 0.1279; 0.9062 0.3839 0.3813; 0.8363 0.3894 0.6289; 0.9130 0.3891 0.8796; 0.8938 0.6335 0.1482; 0.8522 0.6303 0.3984; 0.9002 0.6291 0.6463; 0.8569 0.6426 0.8951; 0.8408 0.8890 0.1256; 0.9081 0.8850 0.3835; 0.8442 0.8818 0.6411", "H": "0.9224 0.8917 0.8762"}}, "notes_on_the_results": {"doubts": ["In LDA the band with the layers changing roles settled on another way than in r²SCAN+rVV10, so its top (44.7 meV per formula unit) isn't counted as this route's barrier.", "In r²SCAN+rVV10 the band with the layers changing roles turns sharply at its highest image, which thus wasn't climbing when the band ended. So that barrier is only that image's height, and may be no saddle's."]}, "run_times": ["tighter r²SCAN+rVV10 relaxations of the phases in our DFT code, 4 runs (96 atoms): 61 to 73 s each on 8 vCPUs (AMD EPYC 9755).", "one route's r²SCAN+rVV10 relaxations and elastic bands in our DFT code, with starts and steps from PET-MAD, 4 runs (96 atoms): 480 to 868 s each on 8 vCPUs (AMD EPYC 9755).", "a search for paths with PET-MAD, and its r²SCAN+rVV10 saddles in our DFT code, 2 runs (96 atoms): 993 to 1,540 s each on 16 vCPUs (AMD EPYC 9755).", "r²SCAN+rVV10 single points in our DFT code, with a search for lower electronic states and Bader charges (96 atoms): 1,775 s on 8 vCPUs (AMD EPYC 9755).", "the phases, bands and saddle relaxed again in r²SCAN, in our DFT code, with steps from PET-MAD (96 atoms): 1,478 s on 8 vCPUs (AMD EPYC 9755).", "tighter r²SCAN relaxations of the phases in our DFT code (96 atoms): 183 s on 8 vCPUs (AMD EPYC 9755).", "r²SCAN single points in our DFT code, with a search for lower electronic states (96 atoms): 1,145 s on 8 vCPUs (AMD EPYC 9755).", "the phases, bands and saddle relaxed again in PBEsol, in our DFT code, with steps from PET-MAD (96 atoms): 1,071 s on 8 vCPUs (AMD EPYC 9755).", "tighter PBEsol relaxations of the phases in our DFT code (96 atoms): 174 s on 8 vCPUs (AMD EPYC 9755).", "PBEsol single points in our DFT code, with a search for lower electronic states (96 atoms): 135 s on 8 vCPUs (AMD EPYC 9755).", "the phases, bands and saddle relaxed again in LDA, in our DFT code, with steps from PET-MAD (96 atoms): 1,931 s on 8 vCPUs (AMD EPYC 9755).", "tighter LDA relaxations of the phases in our DFT code (96 atoms): 95 s on 8 vCPUs (AMD EPYC 9755).", "LDA single points in our DFT code, with a search for lower electronic states (96 atoms): 131 s on 8 vCPUs (AMD EPYC 9755).", "HSE06 single points in our DFT code, with a search for lower electronic states, 2 runs (96 atoms): 55 to 68 s each on one H100.", "r²SCAN+rVV10 single points in our DFT code, with a search for lower electronic states and Berry phases (96 atoms): 1,880 s on 8 vCPUs (Intel Xeon 6975P-C).", "r²SCAN single points in our DFT code, with a search for lower electronic states and Berry phases (96 atoms): 2,385 s on 8 vCPUs (AMD EPYC 9755).", "PBEsol single points in our DFT code, with a search for lower electronic states and Berry phases (96 atoms): 430 s on 8 vCPUs (AMD EPYC 9755).", "LDA single points in our DFT code, with a search for lower electronic states and Berry phases (96 atoms): 386 s on 8 vCPUs (AMD EPYC 9755).", "r²SCAN+rVV10 single points in our DFT code, with a search for lower electronic states (96 atoms): 138 s on 8 vCPUs (AMD EPYC 9755)."]}